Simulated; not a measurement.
{"formula": "BaCdP2O7", "space_group": "P-1", "property": "lattice thermal conductivity", "of": {"temperature_K": 300}, "method": {"name": "the phonons' Boltzmann equation with three-phonon, four-phonon and isotope scattering, and wave-like tunnelling between branches, on forces from r²SCAN", "program": "The DFT code, phono3py 4.13 and FourPhonon 1.3, with our own scripts for the force constants", "known_error": "In our test of r²SCAN near 300 K on 7 crystals with such strongly damped phonons, it was typically a factor of 1.4 from the measured value, and mostly too low."}, "notes": ["The conductivity is a mean over directions, for the perfect lattice as it is at 0 K, whether or not that survives to this temperature.", "The force constants were fitted to the forces in 142 randomly displaced supercells, with Born charges found by perturbation theory with r²SCAN.", "The strongest bonds set the cubic forces' share, which says little of a loosely held atom.", "The carriers' medians are weighted by the heat that each mode carries, and that of the free path needn't be the product of the other two. These medians follow whichever modes still carry the heat, so more scattering can raise them.", "Branches are counted from the lowest at each wavevector.", "The phonons' mesh has 245 wavevectors, and a listed mode's share of the heat is that of all its equivalent wavevectors together. The modes nearest Γ also stand for the longer waves that the mesh misses, so their shares, and those of the lowest frequencies, depend on the mesh. The four-phonon rates are sampled at random, so the lifetime and share of a mode that is scattered mostly that way can be far off.", "Tunnelling between branches is in the conductivity, and is left out of the shares of the heat and of the medians.", "Wavevectors q are in the reciprocal axes of the conventional cell.", "The remaining notes are on the crystal's structure and ground state.", "The gap in r²SCAN is typically 20 to 30% too narrow, by our tests."], "caution": "Some of these results are doubtful; see the notes after them.", "values": {"conductivity_W_per_m_K": 1.2, "conductivity_by_axis_W_per_m_K": {"a": 1.4, "b": 0.97, "c": 1.1}, "isotopically_pure_conductivity_W_per_m_K": 1.2, "conductivity_in_100_nm_grains_W_per_m_K": 1.0, "conductivity_by_axis_within_one_100_nm_grain_W_per_m_K": {"a": 1.3, "b": 0.86, "c": 0.96}, "frequency_below_which_heat_is_carried_in_100_nm_grains_cm-1": {"50%": 56, "90%": 450}, "percent_of_heat_by_the_lowest_three_branches_in_100_nm_grains": 52, "lattice_thermal_diffusivity_mm2_per_s": 0.56, "isochoric_heat_capacity_MJ_per_m3_K": 2.08, "heat_carriers": {"median_free_path_nm": 7.5, "median_speed_km_per_s": 2.1, "median_lifetime_ps": 3.4, "percent_of_heat_capacity_that_carries_half_the_heat": 0.87}, "frequency_below_which_heat_is_carried_cm-1": {"50%": 46, "90%": 328}, "percent_of_heat_by_frequency_cm-1": {"0 to 100": 74, "100 to 200": 12, "200 to 300": 4, "300 to 400": 1, "400 to 500": 1, "500 to 600": 5, "over 600": 3}, "percent_of_heat_by_branch": {"1": 20, "2": 24, "3": 14, "4": 3, "5": 4, "6": 2, "7 to 66": 33}, "modes_that_carry_the_most_heat": [{"branch": 3, "at": "q = (0, 0, 1/5)", "equivalent_wavevectors": 2, "frequency_cm-1": 43, "speed_km_per_s": 4.4, "lifetime_ps": 9.9, "percent_of_heat": 4.9}, {"branch": 1, "at": "q = (1/7, 0, 0)", "equivalent_wavevectors": 2, "frequency_cm-1": 18, "speed_km_per_s": 2.4, "lifetime_ps": 25, "percent_of_heat": 3.4}, {"branch": 2, "at": "q = (0, 1/7, 0)", "equivalent_wavevectors": 2, "frequency_cm-1": 17, "speed_km_per_s": 2.5, "lifetime_ps": 24, "percent_of_heat": 2.8}, {"branch": 1, "at": "q = (0, 1/7, 0)", "equivalent_wavevectors": 2, "frequency_cm-1": 14, "speed_km_per_s": 2.0, "lifetime_ps": 35, "percent_of_heat": 2.6}, {"branch": 2, "at": "q = (1/7, 0, 1/5)", "equivalent_wavevectors": 2, "frequency_cm-1": 35, "speed_km_per_s": 2.6, "lifetime_ps": 18, "percent_of_heat": 2.4}, {"branch": 3, "at": "q = (1/7, 0, 0)", "equivalent_wavevectors": 2, "frequency_cm-1": 45, "speed_km_per_s": 4.4, "lifetime_ps": 4.8, "percent_of_heat": 2.3}, {"branch": 2, "at": "q = (0, 0, 1/5)", "equivalent_wavevectors": 2, "frequency_cm-1": 22, "speed_km_per_s": 2.5, "lifetime_ps": 14, "percent_of_heat": 2.3}, {"branch": 2, "at": "q = (1/7, 0, 0)", "equivalent_wavevectors": 2, "frequency_cm-1": 21, "speed_km_per_s": 2.6, "lifetime_ps": 13, "percent_of_heat": 2.1}], "heat_capacity_weighted_anharmonic_linewidth_percent_of_frequency": 4.7, "cubic_forces_at_classical_thermal_displacements_percent_of_harmonic": 14, "four_phonon_percent_of_heat_carrying_phonons_scattering": 15, "tunnelling_percent_of_conductivity": 25}, "structure": {"cell": {"a": 5.667, "b": 7.049, "c": 7.655, "alpha": 78.61, "beta": 89.62, "gamma": 86.54}, "sites": [["Ba", "2i", 0.2352, 0.2356, 0.4365], ["Cd", "2i", 0.2116, 0.3471, 0.9008], ["P", "2i", 0.2797, 0.8337, 0.9052], ["P", "2i", 0.2811, 0.7315, 0.2991], ["O", "2i", 0.0657, 0.6082, 0.3141], ["O", "2i", 0.0893, 0.689, 0.892], ["O", "2i", 0.2308, 0.0313, 0.7904], ["O", "2i", 0.2674, 0.8735, 0.1068], ["O", "2i", 0.2739, 0.8584, 0.4371], ["O", "2i", 0.4755, 0.26, 0.1183], ["O", "2i", 0.4913, 0.3972, 0.6906]], "relaxed_in": "r²SCAN", "starting_structure": "a measured one from the Crystallography Open Database"}, "ground_state": {"method": "r²SCAN", "program": "dft", "energy_above_hull_meV_per_atom": 0, "magnetic_order": "none"}, "notes_on_the_results": {"notes": ["The conductivity would be 16% higher without four-phonon scattering, and unchanged in the relaxation-time approximation.", "Our own correction for the longest sound waves, which phono3py's mesh samples poorly, gives 13% of the conductivity.", "The grains' walls are taken to scatter every phonon. The conductivity in grains includes 0.29 W/(m K) of tunnelling, which was calculated again with the walls' scattering added to the modes' widths. The values by axis within one grain include tunnelling.", "Tunnelling isn't calculated again for the mean values without four-phonon scattering and with one isotope of each element, but is held at 0.29 W/(m K).", "By the fitted force constants, the lowest optical mode at Γ is 53 cm⁻¹, with 65% of its kinetic energy on Cd, 17% on Ba and 13% on O; and the lowest mode of the waves that double the cell, at q = (0, 0, 1/2), is 35 cm⁻¹, with 64% of its kinetic energy on Cd, 18% on O and 10% on P. Under 40 cm⁻¹ the fit can be off by tens of cm⁻¹, and can hide a weak instability. A mode can be low because its atoms are heavy, so these shares needn't show which atom is held most loosely.", "At 300 K its phonons are strongly damped. Heat then also shifts their frequencies, which is left out, and can change the value by a third or more.", "A separate calculation of its harmonic spectrum, by frozen waves, found no imaginary mode at its own wavevectors."]}, "run_times": {"this_property": ["Drawing of randomly displaced supercells: 3 s on 4 vCPUs (AMD EPYC).", "r²SCAN single point, 122 runs: from 6 s (110 atoms, 2 k-points) to 30 s (88 atoms, 6 k-points) on 16 vCPUs, summing to 30 min.", "r²SCAN single point, 24 runs (66 atoms, 4 k-points): 25 to 30 s each on 4 vCPUs (AMD EPYC), summing to 11 min.", "r²SCAN DFPT permittivity and Born charges with their ground state (22 atoms, 36 k-points, further k-points of its own for the field's response): 24 s on 16 vCPUs (AMD EPYC).", "phono3py and FourPhonon, phonon Boltzmann transport with three-phonon scattering and randomly sampled four-phonon processes, after a fit of force constants to given forces (22 atoms, 245 three-phonon q-points): 13 min on 16 vCPUs (Intel Xeon).", "Together these used 12 vCPU-hours."]}}